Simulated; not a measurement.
{"formula": "PdIn10S10", "space_group": "Pbam", "property": "effective masses", "method": {"name": "r²SCAN+rVV10 without spin–orbit coupling or phonons, as the bare bands' conductivity masses, averaged over each edge's carriers at 300 K", "program": "The DFT code and BoltzTraP2 26.3.1"}, "notes": ["A carrier's mass is the harmonic mean over directions.", "The distance to the next band is the least at one k-point, among the states within 0.1 eV of the edge.", "Coordinates of k are in the reciprocal axes of the conventional cell."], "caution": "Some of these results are doubtful; see the notes after them.", "structure": {"cell": {"a": 11.431, "b": 11.947, "c": 7.355}, "sites": [["Pd", "2a", 0, 0, 0], ["In", "4f", 0, 0.5, 0.2686], ["In", "4g", 0.1667, 0.1512, 0], ["In", "4h", 0.1422, 0.2199, 0.5], ["In", "8i", 0.1246, 0.907, 0.2493], ["S", "4g", 0.1104, 0.6094, 0], ["S", "4h", 0.075, 0.7679, 0.5], ["S", "4h", 0.2219, 0.0334, 0.5], ["S", "8i", 0.1679, 0.3246, 0.219]], "relaxed_in": "r²SCAN+rVV10", "starting_structure": "a calculated one from the Open Quantum Materials Database"}, "values": {"electron_mass_mₑ": 0.16, "electron_masses_by_direction_mₑ": {"along c": 0.082, "along b": 0.28, "along a": 0.41}, "electron_density_of_states_mass_mₑ": 0.19, "effective_density_of_conduction_states_at_300_K_per_cm3": 2.1e+18, "conduction_bottom_at": "zone-boundary point k = (0, 0, 0.5)", "distance_to_the_next_conduction_band_eV": 0.7, "hole_mass_mₑ": 1.6, "hole_masses_by_direction_mₑ": {"along b": 1.4, "along a": 1.4, "along c": 2.0}, "hole_density_of_states_mass_mₑ": 2.1, "effective_density_of_valence_states_at_300_K_per_cm3": 7.4e+19, "valence_top_at": "zone-boundary point k = (0, 0, 0.5)", "distance_to_the_next_valence_band_eV": 0.0}, "ground_state": {"method": "r²SCAN+rVV10", "program": "dft", "energy_above_hull_meV_per_atom": 49, "magnetic_order": "none"}, "notes_on_the_results": {"notes": ["The gap of these bands, 0.12 eV, is well under HSE06's with spin–orbit coupling, 0.32, so a light band's mass is probably too light.", "The remaining notes are on the crystal's structure and ground state.", "In r²SCAN+rVV10, a gap as narrow as this crystal's is often half the real one, or less."], "on_the_method": {"known_error": "These bands' gap is far from HSE06's, which our tests don't cover, and a light band's mass can then be off by a factor of two or more."}}, "run_times": {"this_property": ["r²SCAN+rVV10 single point with band energies, 6 runs (42 atoms, 24 k-points): from 20 s (bands at 16 k-points) to 2.8 min (bands at 247 k-points) on 16 vCPUs, summing to 11 min.", "BoltzTraP2, band interpolation and Boltzmann transport (42 atoms, 7 bands, 583 irreducible k-points): 5 s on 4 vCPUs (Intel Xeon).", "Together these used 3.1 vCPU-hours."]}}